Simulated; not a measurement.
{"formula": "BeMnGa4Se8", "space_group": "P-4", "property": "effective masses", "method": {"name": "r²SCAN without spin–orbit coupling or phonons, as the bare bands' conductivity masses, averaged over each edge's carriers at 300 K", "program": "The DFT code and BoltzTraP2 26.3.1", "known_error": "We have no test on magnets, whose masses depend strongly on the functional."}, "notes": ["A carrier's mass is the harmonic mean over directions.", "The distance to the next band is the least at one k-point, among the states within 0.1 eV of the edge.", "The masses are averaged over magnetic domains.", "The moments are held in their order, which a real crystal may have lost at 300 K. Another order, even of nearly the same energy, can halve or double a heavy mass.", "The remaining notes are on the crystal's structure and ground state.", "r²SCAN can choose the wrong magnetic order, or give one to a crystal that really has none."], "caution": "The crystal's structure or ground state is in some doubt; see the notes after the results.", "values": {"electron_mass_mₑ": 0.42, "electron_masses_by_direction_mₑ": {"in the ab plane": 0.37, "along c": 0.58}, "electron_density_of_states_mass_mₑ": 0.36, "effective_density_of_conduction_states_at_300_K_per_cm3": 5.5e+18, "distance_to_the_next_conduction_band_of_its_spin_eV": 0.18, "hole_mass_mₑ": 2.0, "hole_masses_by_direction_mₑ": {"in the ab plane": 2.1, "along c": 1.9}, "hole_density_of_states_mass_mₑ": 4.0, "effective_density_of_valence_states_at_300_K_per_cm3": 2e+20, "distance_to_the_next_valence_band_of_its_spin_eV": 0.0}, "structure": {"cell": {"a": 5.509, "c": 10.943}, "sites": [["Be", "1a", 0, 0, 0], ["Mn", "1d", 0.5, 0.5, 0.5], ["Ga", "1b", 0, 0, 0.5], ["Ga", "1c", 0.5, 0.5, 0], ["Ga", "2g", 0, 0.5, 0.2436], ["Se", "4h", 0.2298, 0.2494, 0.8776], ["Se", "4h", 0.2314, 0.7449, 0.6374]], "relaxed_in": "r²SCAN", "starting_structure": "a calculated one, made by putting other elements into a structure from the Materials Project or the Crystallography Open Database and relaxing it with the learned potential PET-OMat"}, "ground_state": {"method": "r²SCAN", "program": "dft", "energy_above_hull_meV_per_atom": 11, "magnetic_order": "antiferromagnetic"}, "notes_on_the_results": {"notes": ["The magnetic cell is twice as large as the crystal's primitive cell. That folds the bands, so the next band can be the same one, brought from another wavevector.", "The remaining notes are on the crystal's structure and ground state.", "Without a U, the gap in r²SCAN of a compound with moments on an open d shell can be several times too narrow."]}, "run_times": {"this_property": ["r²SCAN single point with band energies, 6 runs (28 atoms, 64 k-points, spin-polarised): from 2.2 min (bands at 32 k-points) to 12 min (bands at 320 k-points) on 16 vCPUs (Intel Xeon), summing to 47 min.", "BoltzTraP2, band interpolation and Boltzmann transport (28 atoms, 16 bands, 732 irreducible k-points): 13 s on 4 vCPUs (AMD EPYC).", "Together these used 12 vCPU-hours."]}}